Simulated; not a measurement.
{"formula": "FeAlTeO6", "space_group": "P-31c", "property": "magnetocrystalline anisotropy and orbital moments", "method": {"name": "r²SCAN with spin–orbit coupling, in the projected form, by second variation, without the spins' canting", "program": "dft", "known_error": "On insulators with first-row d³ or high-spin d⁵ ions in our tests, it missed the measured anisotropy by up to 0.35 meV per magnetic atom. On eight of those in the DFT code, second variation missed by up to 0.13 meV, which was half of that crystal's measured value, and gave the wrong sign for one with a tiny anisotropy. r²SCAN has no unique form for spins that can tilt. On 60 random magnets with small cells, in the DFT code but with older PAW data and coarser k-meshes, the spin–orbit part in its multicollinear form, which we trust less, differed from the projected form's by a median of 21%, and had the other sign for 6."}, "notes": ["In the calculated order, spins are opposed in all of the Fe–Fe pairs at 4.39 Å and in none at 4.93 Å. The real crystal's pattern can be another.", "The anisotropy is for 0 K, and includes the dipolar energy. We haven't tested the orbital moments against measurements.", "The remaining notes are on the crystal's structure and ground state.", "In our tests on oxides, the gap in r²SCAN with a U missed measured ones by 0.5 eV on average, and was about as often too wide as too narrow.", "r²SCAN+U can choose the wrong magnetic order, or give one to a crystal that really has none."], "caution": "Some of these results are doubtful; see the notes after them.", "structure": {"cell": {"a": 4.926, "c": 8.771}, "sites": [["Fe", "2b", 0, 0, 0], ["Al", "2c", "1/3", "2/3", 0.25], ["Te", "2d", "2/3", "1/3", 0.25], ["O", "12i", 0.0036, 0.3493, 0.1323]], "relaxed_in": "r²SCAN+U (U = 2.5 eV on Fe)", "starting_structure": "a calculated one from the Alexandria database"}, "values": {"anisotropy_constant_MJ_per_m3": -0.33, "anisotropy_energy_meV_per_magnetic_atom": -0.19, "easy_plane_at_right_angles_to": "c", "direction_is_clear_of_the_known_error": false, "orbital_moments_μB": {"spins along c": {"Fe": 0.014}, "spins along [1 −1 0]": {"Fe": 0.017}}}, "ground_state": {"method": "r²SCAN+U", "program": "dft", "energy_above_hull_meV_per_atom": 70, "magnetic_order": "antiferromagnetic"}, "notes_on_the_results": {"notes": ["Spin–orbit coupling is added to the collinear state by second variation. In r²SCAN the spin moments within atomic spheres are Fe ±4.02, O ±0.08 μB. This calculation leaves out the U, so its moments and gap differ from the ground state's. Without spin–orbit coupling, and on a rough k-mesh, the gap is about 1.9 eV.", "The spins come out lying in the plane at right angles to c. Along c they cost 0.191 meV per magnetic atom more, so K = −0.332 MJ/m³. In our tests on insulators semilocal functionals have missed by as much as this K, so which direction is easiest is in some doubt.", "In meV per magnetic atom, the energy along [1 −1 0] less that along c is made of −0.098 from spin–orbit coupling in second variation and −0.093 from the dipolar fields between the atoms (without a sample's shape). Half the change in each element's spin–orbit energy is Fe −0.070, Al +0.000, Te −0.002, O −0.024. That splits what two elements cause together equally between them, and would add up to the first part if second order were exact.", "Orbital moments are means over a site's atoms, projected on orthogonalised (Löwdin) atomic orbitals, in second variation, and positive where parallel to the atom's spin.", "The dipolar part is summed over the spin density of the run without spin–orbit coupling. It leaves out each atom's field on itself, taking an atom to be all the points that lie nearest to it. With touching spheres as the atoms, it would be −0.092 meV per magnetic atom, in place of −0.093.", "In its projected form, r²SCAN sees the spin density only along the direction that is being tested, so a tilt of the spins away from that direction has no exchange field. Symmetry lets the spins cant when they lie along some of these directions. The projected form leaves out the energy of that canting, which can exceed the whole anisotropy, and reverse its sign. Second variation in the multicollinear form, which includes canting but can also give an ion a false anisotropy, above all one of spin ½, would make the whole energy along [1 −1 0] less that along c −0.225 meV per magnetic atom, in place of −0.191.", "The finest k-mesh has 600 points, with a smearing of 0.05 eV. The directions are compared by their free energies at that smearing. The PAW data and the cutoff, of 594 eV, are the defaults of the DFT code."]}, "run_times": {"this_property": ["r²SCAN single point (18 atoms, 75 k-points, spin-polarised): 31 s on 4 vCPUs (Intel Xeon).", "NumPy and SciPy, dipolar sum over the spin density: 33 s on 4 vCPUs (Intel Xeon).", "r²SCAN single point with force-theorem magnetic anisotropy, continued from the converged state, 2 runs (18 atoms, 75 k-points, 600-point k-mesh for the non-self-consistent bands, spin-polarised): 5.6 to 6.9 min each on 4 vCPUs (Intel Xeon).", "Together these used 54 vCPU-minutes."]}}